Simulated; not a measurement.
{"formula": "Gd2UN4", "space_group": "Pbam", "property": "a calculation that gave no result", "of": {"calculation": "magnetocrystalline anisotropy", "settings": {"functional": "r2SCAN", "self-consistent": true}}, "method": {"name": "magnetocrystalline anisotropy, for the crystal as relaxed in r²SCAN", "program": "dft"}, "notes": ["The remaining notes are on the crystal's structure and ground state.", "In our tests against measurement, r²SCAN bound U₂N₃ too strongly, by 0.12 to 0.15 eV per atom, though it had UN's formation energy right.", "The gap in r²SCAN is typically 20 to 30% too narrow, by our tests.", "With spin–orbit coupling a gap in r²SCAN is usually too narrow, so it needn't be nearer the real one than the gap without.", "r²SCAN can choose the wrong magnetic order, or give one to a crystal that really has none."], "structure": {"cell": {"a": 5.856, "b": 9.808, "c": 3.552}, "sites": [["Gd", "4g", 0.0638, 0.3228, 0], ["U", "2b", 0, 0, 0.5], ["N", "4g", 0.2297, 0.0439, 0], ["N", "4h", 0.1431, 0.808, 0.5]], "relaxed_in": "r²SCAN", "starting_structure": "a guess, made by putting other elements into another crystal's structure, and relaxing or resizing it with learned potentials"}, "ground_state": {"method": "r²SCAN", "program": "dft", "energy_above_hull_meV_per_atom": 0, "magnetic_order": "antiferromagnetic"}, "notes_on_the_results": {"notes": ["The anisotropy is not settled, since the spins' response to spin–orbit coupling comes out unstable. An unstable response may be the method's fault, or the calculated collinear order may be no minimum."]}, "run_times": {"this_calculation": ["r²SCAN single point with force-theorem magnetic anisotropy, stopped by an error, 3 runs (14 atoms, 48 k-points, spin-polarised): 43 s to 2.6 min each on 16 vCPUs (Intel Xeon), summing to 4.4 min."]}}